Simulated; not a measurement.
{"formula": "YPt4Zn8", "space_group": "I4/mmm", "property": "relaxed structure and formation energy", "method": {"name": "r²SCAN", "program": "our DFT code", "known_error": "On alloys and other crystals with few anions or none in our tests, it missed measured formation enthalpies by 0.05 eV per atom and volumes by 1.5% on average. Its competing phases and elements may have used any of our builds. Put on one zero, their energies agreed within 0.13 meV per atom in nine of ten, but about one magnetic run in fifty ended in another state."}, "notes": ["A learned potential took the relaxation's first steps, and DFT finished it. No distortion of lower symmetry was looked for, except any that an order of spins or orbitals brings, so the crystal may be unstable against one.", "The values with spin–orbit coupling rest on a further run, with no atom moved. All the others leave it out. In our tests on six compounds, our DFT code and VASP differed by 0.01 eV per atom on average in the coupling's effect on the formation energy.", "The hull is built from a list of measured and predicted phases of these elements, in the same method. Most of those were relaxed by a learned potential and then loosely by DFT, which in a few left the potential's cell as it was.", "In our tests the cohesive energies of 22 transition metals missed by 0.4 eV per atom on average, and a compound carries its elements' errors in proportion.", "The states at the Fermi level are averaged over about 0.1 eV.", "A label such as Zn1 counts that element's sites, in the structure's order.", "The formation energy is relative to hcp Y (ferromagnetic in r²SCAN, unlike the real metal; the moments lower that metal by about 40 meV per Y atom), fcc Pt and hcp Zn.", "Our list of phases has no other structure of this formula, so none was compared."], "values": {"formation_energy_eV_per_atom": -0.573, "energy_above_hull_meV_per_atom": 52, "cohesive_energy_eV_per_atom": 3.54, "band_gap_eV": 0.0, "states_at_fermi_level_per_eV_per_atom": 0.37, "unenhanced_sommerfeld_coefficient_mJ_per_K2_per_mol_of_atoms": 0.87, "density_g_per_cm3": 11.27, "volume_Å3_per_atom": 15.78, "magnetic_order": "none", "formation_energy_with_spin_orbit_eV_per_atom": -0.557, "band_gap_with_spin_orbit_eV": 0.0, "states_at_fermi_level_with_spin_orbit_per_eV_per_atom": 0.38, "dimensions_of_bonding": 3, "is_polar": false, "nearest_neighbours_Å": {"Pt–Zn": 2.58, "Zn–Zn": 2.63, "Y–Zn": 3.02}, "neighbours": {"Y": "12 Zn (4 at 3.02 and 8 at 3.31 Å) and 8 Pt at 3.36 Å", "Pt": "8 Zn (4 at 2.58 and 4 at 2.70 Å), 2 Pt at 2.73 Å and 2 Y at 3.36 Å [icosahedron]", "Zn1": "9 Zn at 2.63 to 3.30 Å, 4 Pt at 2.70 Å and 1 Y at 3.02 Å", "Zn2": "4 Pt at 2.58 Å, 6 Zn (2 at 2.66, 2 at 2.79 and 2 at 2.96 Å) and 2 Y at 3.31 Å"}, "lowest_mixture_of_other_formulas": [{"formula": "YPt2Zn3", "space_group": "P6/mmm", "share_of_atoms": 0.462, "formation_energy_eV_per_atom": -0.805, "structure_is_from": "OQMD"}, {"formula": "PtZn3", "space_group": "I4/mmm", "share_of_atoms": 0.308, "formation_energy_eV_per_atom": -0.441, "structure_is_from": "the Materials Project"}, {"formula": "PtZn2", "space_group": "Cmcm", "share_of_atoms": 0.231, "formation_energy_eV_per_atom": -0.512, "structure_is_from": "Alexandria"}], "energy_above_that_mixture_meV_per_atom": 52}, "structure": {"cell": {"a": 8.673, "c": 5.453}, "sites": [["Y", "2a", 0, 0, 0], ["Pt", "8f", 0.25, 0.25, 0.25], ["Zn", "8i", 0.3484, 0, 0], ["Zn", "8j", 0.2833, 0.5, 0]], "relaxed_in": "r²SCAN", "before_relaxation": {"source": "a calculated one from the Alexandria database", "space_group": "I4/mmm", "cell": {"a": 8.779, "c": 5.501}, "sites": [["Y", "2a", 0, 0, 0], ["Pt", "8f", 0.25, 0.25, 0.25], ["Zn", "8i", 0.3463, 0, 0], ["Zn", "8j", 0.2835, 0.5, 0]]}}, "notes_on_the_results": {"notes": ["No lower state came from starting with parallel spins."]}, "run_times": {"relaxation_and_ground_state": ["The learned potential PET-MAD, first guess at the structure, which DFT may not use (13 atoms): 12 s on 4 vCPUs (Intel Xeon).", "Our DFT code, r²SCAN single point, 5 runs (13 atoms): from 20 s (45 k-points, spin-polarised) to 47 s (500 k-points) on 4 vCPUs (Intel Xeon), summing to 2.6 min.", "Our DFT code, r²SCAN relaxation (13 atoms, 180 k-points, 5 steps): 24 s on 16 vCPUs (Intel Xeon).", "Our DFT code, r²SCAN single point with band energies (13 atoms, 256 k-points, bands at 139 k-points): 27 s on 16 vCPUs (Intel Xeon).", "Our DFT code, r²SCAN single point with density of states (13 atoms, 6×6×6 k-mesh, 12×12×12 k-mesh for the density of states): 17 s on 16 vCPUs (Intel Xeon).", "Our DFT code, r²SCAN+SOC single point with density of states (13 atoms, 6×6×6 k-mesh, 12×12×12 k-mesh for the density of states): 89 s on 16 vCPUs (Intel Xeon).", "Together these used 53 vCPU-minutes."]}}